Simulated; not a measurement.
{"material": "amorphous Zr₄₄Ta₂₈Mg₁₅Y₁₃ oxide", "family": "amorphous high-κ oxides", "design": {"base": "Zr", "second": "Y", "second_percent": 13, "third": "Mg", "third_percent": 15, "fourth": "Ta", "fourth_percent": 28, "nitrogen": 0}, "nominal_atomic_percent": {"Mg": 5.13, "O": 65.81, "Ta": 9.57, "Y": 4.44, "Zr": 15.04}, "method": "One cell of this glass, which learned potentials quenched from the melt and DFT then relaxed. One cell's values scatter about the glass's. Springs kept the hot anions from pairing. So fast a quench leaves more disorder than a real glass has, and the composition may really crystallise or unmix. VASP then calculated the cells in r²SCAN+rVV10 at one k-point, without spin. A cell counts as relaxed if no force is over 0.15 eV/Å. A learned potential proposes how the ions follow a strain or a field, and directions in which it slides are pinned. That can leave one cell's modulus a fifth too high. The moduli are Voigt's averages, an upper bound. Neighbours are counted within 1.32 times the cation's usual distance to its three nearest anions, and their means are over the cations. The mean bond length averages each kind of bond's median. The formation energy is from the elements' crystals and molecules, whose runs had their own cutoff and k-meshes, with no correction. The electrons' responses are plain r²SCAN's. The spectrum is of independent electrons on a finer mesh, with the empty bands raised by HSE06's shift. Tauc's line is fitted where α is 30,000 to 200,000 per cm, and no gap is given where it ends well below the cells' lowest transitions. The index is at 633 nm, from ε∞ in a finite field, with that spectrum's dispersion.", "check_against_measurements": {"summary": "Against measurements on dense films and bulk glasses of oxides and oxynitrides, this method's mean error, and its root-mean-square error in a change, were: density 1% low and 5% (45 cases); Young's modulus 18% low and 21% (29 cases); index 1% high and 3% (34 cases); dielectric constant κ 3% low and 37% (76 cases); Tauc gap 13% low and 23% (31 cases, and 1 with no value). Over amorphous materials of all sorts, they were 1% high and 2% for 50 bond lengths, and 1% high and 13% for 53 coordination numbers. No formation energy or thermal conductivity was compared.", "properties": {"density": {"bar": "met", "least_change_taken_as_resolved": "12%"}, "Young's modulus": {"bar": "missed, with an error in a change of 21% (23% among films), against a bar of 11% and 64% for predicting no change", "least_change_taken_as_resolved": "26%"}, "refractive index": {"bar": "missed, with an error in a change of 4.1% among films, against a bar of 3.5% and 19% for predicting no change", "least_change_taken_as_resolved": "7%"}, "dielectric constant κ": {"bar": "missed, with an error in a change of 37% (45% among films), against a bar of 15% and 90% for predicting no change", "least_change_taken_as_resolved": "57%"}, "Tauc gap": {"bar": "missed, with an error in a change of 23%, against a bar of 9% and 39% for predicting no change", "least_change_taken_as_resolved": "26%"}, "mean bond length": {"bar": "missed, with an error in a change of 2.7% among films, against a bar of 2% and 22% for predicting no change", "least_change_taken_as_resolved": "4%"}, "mean coordination number": {"bar": "missed, with an error in a change of 13% (15% among films), against a bar of 10% and 69% for predicting no change", "least_change_taken_as_resolved": "17%"}}}, "known_limit": "In the comparison with measurements, five of nine films with much La or Zr had a calculated κ of 1.6 to 1.8 times the measured one, though two of LaLuO₃ had a third too little. So a rise in κ that comes from adding either may not be real.", "atoms_in_the_cell": {"Mg": 5, "O": 65, "Ta": 9, "Y": 5, "Zr": 15}, "density_g_per_cm3": 6.166, "youngs_modulus_gpa": 122.485, "mean_coordination": 6.118, "mean_bond_length_angstrom": 2.104, "formation_energy_ev_per_atom": -3.437, "static_dielectric_constant": 22.524, "refractive_index": 2.115, "tauc_gap_ev": 4.957, "bulk_modulus_gpa": 100.124, "shear_modulus_gpa": 47.251, "electronic_dielectric_constant": 4.316, "hse06_gap_between_levels_at_gamma_ev": 4.855, "failures": [], "structure_from_the_learned_potential": {"cubic_cell_side_angstrom": 10.744, "positions_angstrom": {"Mg": [[9.598, 0.083, 6.819], [2.97, 2.854, 9.753], [3.285, 0.411, 0.743], [4.697, 6.164, 6.695], [3.924, 8.534, 3.704]], "O": [[1.462, 3.436, 5.955], [5.234, 4.407, 5.531], [2.673, 9.38, 5.212], [0.899, 0.562, 6.301], [3.008, 2.189, 7.863], [2.189, 9.684, 8.159], [8.54, 9.8, 5.347], [4.938, 1.079, 1.818], [10.644, 5.544, 9.386], [0.058, 8.734, 6.962], [10.41, 7.455, 2.737], [1.454, 6.843, 7.941], [0.276, 2.959, 8.424], [0.529, 3.964, 0.534], [4.445, 0.028, 9.481], [3.293, 1.703, 4.528], [10.321, 0.17, 8.723], [0.845, 2.106, 3.706], [9.341, 1.651, 5.538], [7.144, 1.521, 4.075], [5.455, 3.234, 3.269], [3.275, 6.823, 10.372], [4.568, 5.047, 1.855], [0.074, 4.974, 3.802], [4.96, 8.041, 2.011], [8.948, 8.73, 9.625], [4.682, 3.528, 10.314], [5.282, 1.672, 6.041], [5.98, 5.71, 9.624], [1.332, 7.057, 5.298], [1.883, 1.27, 10.237], [6.716, 3.237, 0.842], [8.239, 4.044, 4.955], [6.616, 6.71, 6.807], [2.903, 2.684, 1.306], [10.63, 10.436, 0.919], [8.108, 10.556, 1.839], [7.878, 0.691, 7.736], [10.694, 10.094, 3.697], [9.565, 1.983, 10.707], [3.255, 4.892, 7.007], [8.899, 6.746, 7.812], [6.781, 5.536, 3.244], [7.053, 10.502, 10.282], [5.332, 9.846, 4.178], [3.016, 5.07, 4.041], [8.326, 4.318, 9.892], [8.503, 6.808, 4.928], [2.246, 7.887, 2.96], [6.141, 2.231, 8.665], [2.142, 0.009, 2.381], [2.27, 4.593, 9.408], [4.852, 7.003, 4.712], [2.668, 9.325, 0.314], [7.49, 8.417, 3.186], [8.821, 4.837, 1.867], [10.081, 4.831, 6.568], [9.304, 2.283, 2.83], [7.301, 4.247, 7.569], [3.786, 7.813, 7.446], [5.48, 8.345, 10.231], [7.409, 7.317, 0.867], [0.668, 7.609, 10.673], [1.875, 5.675, 1.69], [6.221, 9.358, 7.664]], "Ta": [[4.715, 3.009, 1.453], [8.257, 5.493, 6.392], [1.525, 6.101, 3.538], [1.529, 5.835, 10.637], [6.242, 0.228, 8.676], [10.062, 3.618, 9.912], [4.993, 5.271, 3.883], [2.093, 8.332, 6.699], [6.528, 3.853, 9.587]], "Y": [[7.103, 7.603, 8.873], [7.312, 2.356, 6.327], [0.704, 1.865, 1.512], [10.138, 8.292, 4.863], [6.713, 8.481, 5.334]], "Zr": [[9.186, 10.696, 10.36], [8.479, 6.65, 2.559], [5.006, 6.59, 0.591], [7.692, 3.515, 2.756], [5.175, 1.055, 4.048], [10.437, 3.282, 4.916], [1.671, 0.432, 4.435], [3.658, 8.847, 9.424], [8.833, 0.418, 3.652], [10.416, 7.642, 8.738], [1.118, 9.009, 1.675], [1.298, 4.773, 7.549], [6.661, 9.111, 1.487], [3.577, 3.036, 6.153], [1.411, 0.889, 8.277]]}}, "structure_relaxed_by_dft": {"cubic_cell_side_angstrom": 10.742, "positions_angstrom": {"Mg": [[9.592, 0.103, 6.83], [2.962, 2.845, 9.772], [3.291, 0.404, 0.75], [4.708, 6.147, 6.705], [3.926, 8.524, 3.706]], "O": [[1.467, 3.432, 5.953], [5.244, 4.395, 5.542], [2.68, 9.378, 5.215], [0.894, 0.564, 6.301], [2.995, 2.198, 7.876], [2.17, 9.652, 8.178], [8.542, 9.803, 5.357], [4.953, 1.07, 1.81], [10.642, 5.551, 9.392], [0.075, 8.727, 6.958], [10.426, 7.434, 2.759], [1.461, 6.839, 7.974], [0.264, 2.959, 8.423], [0.549, 3.962, 0.536], [4.432, 0.014, 9.453], [3.294, 1.694, 4.534], [10.325, 0.152, 8.73], [0.851, 2.1, 3.705], [9.332, 1.654, 5.538], [7.139, 1.518, 4.074], [5.445, 3.23, 3.277], [3.301, 6.81, 10.377], [4.569, 5.046, 1.857], [0.069, 4.967, 3.804], [4.96, 8.061, 2.013], [8.938, 8.723, 9.647], [4.687, 3.524, 10.299], [5.28, 1.64, 6.058], [5.973, 5.717, 9.598], [1.343, 7.032, 5.316], [1.88, 1.252, 10.244], [6.713, 3.246, 0.85], [8.222, 4.052, 4.953], [6.623, 6.703, 6.797], [2.911, 2.678, 1.29], [10.615, 10.43, 0.917], [8.107, 10.586, 1.811], [7.89, 0.705, 7.757], [10.688, 10.089, 3.693], [9.56, 1.989, 10.701], [3.256, 4.887, 7.005], [8.909, 6.763, 7.794], [6.773, 5.546, 3.232], [7.029, 10.497, 10.266], [5.334, 9.843, 4.159], [3.018, 5.091, 4.035], [8.317, 4.336, 9.912], [8.506, 6.809, 4.911], [2.236, 7.903, 2.978], [6.132, 2.233, 8.656], [2.141, 0.013, 2.382], [2.267, 4.579, 9.396], [4.862, 7.002, 4.713], [2.669, 9.318, 0.33], [7.529, 8.46, 3.169], [8.826, 4.837, 1.873], [10.081, 4.836, 6.558], [9.306, 2.279, 2.84], [7.305, 4.251, 7.577], [3.793, 7.796, 7.441], [5.477, 8.349, 10.221], [7.352, 7.298, 0.873], [0.675, 7.606, 10.683], [1.878, 5.687, 1.687], [6.239, 9.363, 7.623]], "Ta": [[4.727, 3.015, 1.444], [8.259, 5.496, 6.382], [1.504, 6.116, 3.523], [1.557, 5.839, 10.622], [6.216, 0.236, 8.648], [10.063, 3.636, 9.916], [4.982, 5.259, 3.891], [2.1, 8.316, 6.694], [6.532, 3.87, 9.565]], "Y": [[7.103, 7.619, 8.856], [7.309, 2.357, 6.323], [0.706, 1.866, 1.506], [10.134, 8.295, 4.875], [6.709, 8.485, 5.329]], "Zr": [[9.154, 10.712, 10.364], [8.464, 6.653, 2.564], [5.06, 6.597, 0.614], [7.698, 3.513, 2.759], [5.17, 1.053, 4.039], [10.44, 3.278, 4.91], [1.672, 0.429, 4.433], [3.639, 8.821, 9.436], [8.828, 0.405, 3.655], [10.415, 7.658, 8.749], [1.105, 9.009, 1.67], [1.294, 4.766, 7.542], [6.65, 9.148, 1.477], [3.576, 3.023, 6.167], [1.408, 0.868, 8.284]]}}, "run_times": ["melt and quench on the learned potential PET-MAD-S 1.6 (with VASP's single points, to correct its pressure), 6 runs (99 to 100 atoms): 5,459 to 7,669 s each on 4 vCPUs (AMD EPYC).", "r²SCAN+rVV10 relaxation in VASP, 6 runs (99 to 100 atoms): 318 to 908 s each on 16 vCPUs (AMD EPYC, Intel Xeon).", "r²SCAN response to a field in VASP, 4 runs (99 to 100 atoms): 1,763 to 2,539 s each on 16 vCPUs (AMD EPYC).", "r²SCAN+rVV10 force constants in VASP, 4 runs (99 to 100 atoms): 457 to 819 s each on 16 vCPUs (AMD EPYC, Intel Xeon).", "r²SCAN+rVV10 elastic constants in VASP, 6 runs (99 to 100 atoms): 689 to 1,576 s each on 16 vCPUs (AMD EPYC).", "HSE06 levels in VASP, 4 runs (99 to 100 atoms): 202 to 326 s each on 16 vCPUs (AMD EPYC).", "r²SCAN optical spectrum in VASP, 4 runs (99 to 100 atoms): 569 to 991 s each on 16 vCPUs (AMD EPYC, Intel Xeon)."]}